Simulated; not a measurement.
{"material": "amorphous Si₆₈Al₃₂ oxide", "family": "silicate glasses and oxynitrides", "design": {"base": "Si", "second": "Al", "second_percent": 32, "third": null, "third_percent": 0, "fourth": null, "fourth_percent": 0, "nitrogen": 0}, "nominal_atomic_percent": {"Al": 11.27, "O": 64.79, "Si": 23.94}, "method": "One cell of this glass, which learned potentials quenched from the melt and DFT then relaxed. One cell's values scatter about the glass's. Springs kept the hot anions from pairing. So fast a quench leaves more disorder than a real glass has, and the composition may really crystallise or unmix. VASP then calculated the cells in r²SCAN+rVV10 at one k-point, without spin. A cell counts as relaxed if no force is over 0.15 eV/Å. A learned potential proposes how the ions follow a strain or a field, and directions in which it slides are pinned. That can leave one cell's modulus a fifth too high. The moduli are Voigt's averages, an upper bound. Neighbours are counted within 1.32 times the cation's usual distance to its three nearest anions, and their means are over the cations. The mean bond length averages each kind of bond's median. The formation energy is from the elements' crystals and molecules, whose runs had their own cutoff and k-meshes, with no correction. The electrons' responses are plain r²SCAN's. The spectrum is of independent electrons on a finer mesh, with the empty bands raised by HSE06's shift. Tauc's line is fitted where α is 30,000 to 200,000 per cm, and no gap is given where it ends well below the cells' lowest transitions. The index is at 633 nm, from ε∞ in a finite field, with that spectrum's dispersion.", "check_against_measurements": {"summary": "Against measurements on dense films and bulk glasses of oxides and oxynitrides, this method's mean error, and its root-mean-square error in a change, were: density 1% low and 5% (45 cases); Young's modulus 18% low and 21% (29 cases); index 1% high and 3% (34 cases); dielectric constant κ 3% low and 37% (76 cases); Tauc gap 13% low and 23% (31 cases, and 1 with no value). Over amorphous materials of all sorts, they were 1% high and 2% for 50 bond lengths, and 1% high and 13% for 53 coordination numbers. No formation energy or thermal conductivity was compared.", "properties": {"density": {"bar": "met", "least_change_taken_as_resolved": "12%"}, "Young's modulus": {"bar": "missed, with an error in a change of 21% (23% among films), against a bar of 11% and 64% for predicting no change", "least_change_taken_as_resolved": "26%"}, "refractive index": {"bar": "missed, with an error in a change of 4.1% among films, against a bar of 3.5% and 19% for predicting no change", "least_change_taken_as_resolved": "7%"}, "dielectric constant κ": {"bar": "missed, with an error in a change of 37% (45% among films), against a bar of 15% and 90% for predicting no change", "least_change_taken_as_resolved": "57%"}, "Tauc gap": {"bar": "missed, with an error in a change of 23%, against a bar of 9% and 39% for predicting no change", "least_change_taken_as_resolved": "26%"}, "mean bond length": {"bar": "missed, with an error in a change of 2.7% among films, against a bar of 2% and 22% for predicting no change", "least_change_taken_as_resolved": "4%"}, "mean coordination number": {"bar": "missed, with an error in a change of 13% (15% among films), against a bar of 10% and 69% for predicting no change", "least_change_taken_as_resolved": "17%"}}}, "atoms_in_the_cell": {"Al": 10, "O": 63, "Si": 24}, "density_g_per_cm3": 2.393, "youngs_modulus_gpa": 61.682, "mean_coordination": 4.0, "mean_bond_length_angstrom": 1.654, "formation_energy_ev_per_atom": -2.972, "bulk_modulus_gpa": 34.396, "shear_modulus_gpa": 25.677, "failures": [], "structure_from_the_learned_potential": {"cubic_cell_side_angstrom": 11.085, "positions_angstrom": {"Al": [[6.379, 7.259, 11.021], [1.089, 4.005, 4.212], [2.166, 7.278, 4.225], [10.814, 1.069, 8.583], [9.068, 10.111, 1.903], [5.538, 4.073, 7.878], [8.118, 8.272, 6.387], [11.082, 6.144, 2.85], [2.564, 5.595, 7.321], [9.714, 3.094, 10.067]], "O": [[1.111, 5.833, 4.237], [9.835, 9.175, 0.636], [6.72, 8.015, 9.561], [9.81, 8.641, 6.243], [7.072, 4.315, 7.166], [8.964, 1.533, 4.919], [6.639, 1.061, 5.778], [7.847, 6.688, 0.581], [6.418, 3.619, 1.052], [0.111, 2.91, 5.15], [1.365, 10.368, 2.015], [0.235, 7.351, 10.497], [9.451, 1.262, 9.81], [5.451, 9.2, 3.176], [6.921, 1.747, 10.428], [0.749, 9.876, 10.09], [10.635, 2.936, 8.464], [8.243, 3.943, 10.13], [3.433, 1.074, 2.278], [8.517, 0.464, 1.105], [0.136, 0.247, 5.134], [10.865, 5.456, 8.817], [1.391, 9.069, 4.344], [8.653, 3.668, 2.387], [6.193, 4.303, 3.573], [4.876, 2.617, 7.201], [10.525, 10.697, 7.719], [2.54, 0.409, 4.496], [1.314, 4.474, 6.912], [7.257, 8.402, 4.932], [10.22, 9.755, 3.144], [2.219, 6.349, 8.825], [2.164, 9.908, 6.54], [2.876, 6.743, 5.871], [6.916, 1.925, 3.186], [3.192, 9.981, 8.846], [7.641, 10.697, 3.721], [0.869, 7.651, 2.48], [5.462, 6.404, 5.204], [6.819, 6.66, 2.97], [0.077, 4.352, 2.663], [9.685, 4.654, 6.679], [4.458, 8.423, 6.956], [5.109, 7.522, 1.004], [9.473, 6.614, 2.7], [10.513, 3.094, 0.494], [10.574, 1.816, 2.882], [4.392, 5.563, 7.39], [5.656, 4.048, 9.623], [1.42, 0.982, 8.892], [3.53, 7.469, 3.2], [7.557, 9.47, 7.53], [4.531, 1.85, 4.704], [7.597, 10.389, 10.044], [4.487, 0.014, 6.758], [7.978, 5.497, 5.008], [2.468, 3.091, 3.748], [0.484, 8.038, 8.01], [2.693, 0.289, 11.029], [7.868, 8.757, 2.283], [8.053, 6.764, 7.248], [9.487, 8.812, 9.146], [3.675, 9.552, 1.458]], "Si": [[8.108, 7.081, 2.098], [5.099, 1.421, 6.167], [2.042, 10.82, 9.671], [3.628, 9.851, 7.285], [7.043, 3.385, 2.523], [7.726, 9.144, 9.057], [7.504, 1.083, 4.428], [6.967, 9.228, 3.64], [4.468, 6.907, 6.343], [6.785, 3.381, 10.554], [10.166, 3.169, 2.043], [1.523, 10.52, 5.2], [3.234, 1.689, 3.777], [2.816, 10.897, 1.467], [10.519, 1.603, 4.522], [0.703, 6.781, 9.05], [10.664, 8.832, 10.455], [6.59, 5.713, 4.244], [8.19, 5.3, 6.618], [10.937, 4.345, 7.613], [4.434, 8.353, 2.212], [0.586, 9.219, 2.837], [10.404, 9.115, 7.622], [8.11, 0.69, 10.659]]}}, "structure_relaxed_by_dft": {"cubic_cell_side_angstrom": 11.064, "positions_angstrom": {"Al": [[6.338, 7.218, 10.972], [1.083, 4.005, 4.206], [2.145, 7.276, 4.225], [10.788, 1.063, 8.56], [9.036, 10.104, 1.903], [5.528, 4.081, 7.871], [8.112, 8.258, 6.362], [11.061, 6.134, 2.845], [2.57, 5.59, 7.314], [9.706, 3.089, 10.041]], "O": [[1.098, 5.828, 4.243], [9.813, 9.175, 0.638], [6.69, 7.997, 9.524], [9.807, 8.612, 6.216], [7.062, 4.303, 7.151], [8.946, 1.526, 4.914], [6.629, 1.057, 5.783], [7.815, 6.665, 0.552], [6.406, 3.61, 1.053], [0.106, 2.915, 5.148], [1.359, 10.371, 2.025], [0.236, 7.337, 10.492], [9.433, 1.263, 9.787], [5.431, 9.172, 3.164], [6.901, 1.754, 10.384], [0.748, 9.86, 10.068], [10.62, 2.92, 8.44], [8.239, 3.942, 10.119], [3.448, 1.07, 2.281], [8.492, 0.478, 1.102], [0.138, 0.252, 5.137], [10.855, 5.43, 8.819], [1.386, 9.058, 4.342], [8.636, 3.649, 2.393], [6.175, 4.288, 3.571], [4.865, 2.62, 7.211], [10.503, 10.671, 7.699], [2.543, 0.406, 4.495], [1.33, 4.459, 6.906], [7.249, 8.369, 4.91], [10.188, 9.755, 3.145], [2.232, 6.332, 8.826], [2.163, 9.884, 6.542], [2.868, 6.74, 5.868], [6.892, 1.908, 3.184], [3.196, 9.951, 8.847], [7.621, 10.668, 3.709], [0.86, 7.644, 2.481], [5.454, 6.396, 5.183], [6.806, 6.64, 2.948], [0.074, 4.347, 2.664], [9.679, 4.656, 6.667], [4.464, 8.411, 6.944], [5.082, 7.487, 0.991], [9.455, 6.599, 2.67], [10.501, 3.08, 0.491], [10.562, 1.806, 2.879], [4.396, 5.554, 7.372], [5.651, 4.081, 9.614], [1.419, 0.977, 8.85], [3.51, 7.451, 3.2], [7.559, 9.46, 7.501], [4.523, 1.857, 4.713], [7.584, 10.364, 10.024], [4.478, 0.019, 6.76], [7.971, 5.486, 4.992], [2.458, 3.088, 3.74], [0.486, 8.003, 7.995], [2.678, 0.31, 11.01], [7.849, 8.738, 2.261], [8.041, 6.756, 7.233], [9.469, 8.786, 9.125], [3.659, 9.532, 1.445]], "Si": [[8.089, 7.064, 2.067], [5.09, 1.423, 6.175], [2.042, 10.805, 9.651], [3.628, 9.828, 7.285], [7.026, 3.368, 2.524], [7.709, 9.123, 9.031], [7.486, 1.071, 4.426], [6.949, 9.198, 3.621], [4.467, 6.898, 6.325], [6.775, 3.389, 10.535], [10.151, 3.161, 2.041], [1.524, 10.502, 5.204], [3.233, 1.69, 3.776], [2.811, 10.885, 1.464], [10.5, 1.6, 4.52], [0.711, 6.759, 9.051], [10.642, 8.819, 10.44], [6.581, 5.701, 4.229], [8.181, 5.29, 6.603], [10.928, 4.33, 7.599], [4.41, 8.325, 2.198], [0.575, 9.214, 2.834], [10.391, 9.088, 7.603], [8.089, 0.693, 10.63]]}}, "run_times": ["melt and quench on the learned potential PET-MAD-S 1.6 (with VASP's single points, to correct its pressure), 5 runs (97 to 102 atoms): 2,657 to 4,687 s each on 4 vCPUs (AMD EPYC, Intel Xeon).", "r²SCAN+rVV10 relaxation in VASP, 6 runs (97 to 102 atoms): 193 to 1,161 s each on 16 vCPUs (AMD EPYC, Intel Xeon).", "r²SCAN response to a field in VASP, 4 runs (97 to 102 atoms): 692 to 1,534 s each on 16 vCPUs (AMD EPYC, Intel Xeon).", "r²SCAN+rVV10 force constants in VASP, 4 runs (97 to 102 atoms): 444 to 617 s each on 16 vCPUs (AMD EPYC).", "r²SCAN+rVV10 elastic constants in VASP, 6 runs (97 to 102 atoms): 591 to 1,236 s each on 16 vCPUs (AMD EPYC, Intel Xeon).", "HSE06 levels in VASP, 4 runs (97 to 102 atoms): 117 to 164 s each on 16 vCPUs (AMD EPYC).", "r²SCAN optical spectrum in VASP, 4 runs (97 to 102 atoms): 377 to 730 s each on 16 vCPUs (AMD EPYC).", "r²SCAN response to a field in VASP (again, by damped steps, as the Born charges had missed their sum rule), 2 runs (97 to 102 atoms): 1,189 to 1,286 s each on 16 vCPUs (AMD EPYC, Intel Xeon).", "melt and quench on the learned potential PET-MAD-S 1.6 (102 atoms): 4,333 s on 4 vCPUs (AMD EPYC)."]}